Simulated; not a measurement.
{"formula": "Bi24O33(AsO4)2", "space_group": "P222", "property": "refractive index and optical absorption", "method": {"name": "r²SCAN with spin–orbit coupling, by independent particles, with the shift that would give HSE06's gap without the coupling, and without excitons, local fields or phonons", "program": "dft", "known_error": "In our tests it missed 15 measured gaps of compounds of Tl, Pb or Bi by 0.4 eV on average, mostly too low, and eight refractive indices were 4% too high."}, "notes": ["Each transition is smeared by 0.1 eV, which limits how well an onset is placed.", "The remaining notes are on the crystal's structure and ground state.", "With spin–orbit coupling a gap in r²SCAN is usually too narrow, so it needn't be nearer the real one than the gap without."], "caution": "The crystal's structure or ground state is in some doubt; see the notes after the results.", "structure": {"cell": {"a": 10.276, "b": 10.271, "c": 10.32}, "sites": [["Bi", "4u", 0.0292, 0.3195, 0.8237], ["Bi", "4u", 0.1758, 0.0282, 0.6765], ["Bi", "4u", 0.1785, 0.3239, 0.4714], ["Bi", "4u", 0.322, 0.481, 0.1693], ["Bi", "4u", 0.3363, 0.1662, 0.9809], ["Bi", "4u", 0.4734, 0.1786, 0.3217], ["As", "1a", 0, 0, 0], ["As", "1h", 0.5, 0.5, 0.5], ["O", "1b", 0.5, 0, 0], ["O", "4u", 0.0082, 0.2561, 0.3656], ["O", "4u", 0.0937, 0.0948, 0.0977], ["O", "4u", 0.1339, 0.4915, 0.7582], ["O", "4u", 0.2031, 0.2003, 0.7959], ["O", "4u", 0.2448, 0.1353, 0.5074], ["O", "4u", 0.2631, 0.369, 0.0038], ["O", "4u", 0.2992, 0.3001, 0.2985], ["O", "4u", 0.3645, 0.0083, 0.2602], ["O", "4u", 0.4041, 0.403, 0.5934], ["O", "4u", 0.4963, 0.248, 0.8673]], "relaxed_in": "r²SCAN", "starting_structure": "a guess, made by putting other elements into another crystal's structure, and relaxing or resizing it with learned potentials"}, "values": {"refractive_index_at_long_wavelengths": 2.36, "electronic_permittivity": 5.55, "refractive_index_at_589_nm": 2.49, "refractive_index_at_589_nm_by_polarisation": {"along a": 2.48, "along b": 2.53, "along c": 2.45}, "birefringence_at_long_wavelengths": 0.053, "birefringence_at_589_nm": 0.084, "abbe_number": null, "onset_of_direct_absorption_at_1_per_μm_eV": 2.79, "onset_above_band_gap_eV": 0.34, "onset_of_direct_absorption_at_10_per_μm_eV": 3.75, "direct_absorption_at_589_nm_per_μm": 0, "efficiency_of_an_ideal_solar_cell_0.5_μm_thick_by_direct_absorption_percent": 7.1}, "ground_state": {"method": "r²SCAN", "program": "dft", "energy_above_hull_meV_per_atom": 3, "magnetic_order": "none"}, "notes_on_the_results": {"notes": ["Every transition is moved up by 0.64 eV, which without the coupling would make the least direct gap 2.84 eV, as in HSE06. The coupling narrows r²SCAN's least direct gap by 0.38 eV, to 1.83 eV, which the shift makes 2.46 eV. It narrows r²SCAN's band gap by 0.31 eV, and the same change turns the 2.77 eV in HSE06 into 2.45 eV. The calculated cell is nearly 2 copies of a smaller one, whose bands it folds together, so the least direct gap here may be an indirect gap of that smaller cell.", "Direct absorption that is under 1 per μm, but can still matter in a thick piece, begins at the least direct gap of 2.46 eV.", "Some polarisation reaches 1 per μm at 2.71 eV, and at 2.98 eV all of them do, a spread of 0.27 eV. By axis, it is first reached at 2.96 eV along a, 2.71 eV along b and 2.98 eV along c.", "Up to 9 eV, the mean ε₂, smoothed by 0.1 eV, has a peak of 7.2 at 5.7 eV.", "The mean index rises by 0.1269 from 656 to 486 nm, for an Abbe number of 11.7, which doesn't count, since the crystal absorbs at or near those wavelengths.", "Sunlight (AM1.5G) offers 6.8 mA/cm² above the band gap of 2.45 eV, of which a film 500 nm thick on a mirror, with no reflection at its front, absorbs 3.6. With only the radiative loss of a perfect absorber with that gap, a film's efficiency would be 7.1%.", "Without the coupling, by the same functional and shift, absorption would reach 1 per μm at 3.28 eV, which is 0.51 eV above its band gap of 2.77 eV; the spread between polarisations would be 0.33 eV; the index at 589 nm would be 2.40; the Abbe number would be 17.5; a film's efficiency would be 2.3%.", "The remaining notes are on the crystal's structure and ground state.", "The ground state's band edges weren't searched for again with spin–orbit coupling, so its gap with that may be too wide.", "Without spin–orbit coupling, a wide gap in r²SCAN of an oxide of Bi is typically within about 10% of the measured edge of absorption."]}, "run_times": {"this_property": ["r²SCAN single point, 2 runs (67 atoms): 25 s (3×3×3 k-mesh) and 33 s (36 k-points) on 16 vCPUs (AMD EPYC).", "HSE06 single point with band energies (67 atoms, 4 k-points, bands at 5 k-points): 46 s on 32 vCPUs (AMD EPYC).", "r²SCAN+SOC single point with band energies (67 atoms, 3×3×3 k-mesh, with a search for the band edges over many further k-points): 2.7 min on 16 vCPUs (AMD EPYC).", "r²SCAN+SOC single point with independent-particle optics (67 atoms, 3×3×3 k-mesh, 6×6×6 k-mesh for the optics, 1,078 bands): 49 min on 16 vCPUs (AMD EPYC).", "r²SCAN single point with independent-particle optics, 2 runs (67 atoms, 3×3×3 k-mesh, 539 bands): 2.2 min (k·p interpolation between the k-points) and 7.6 min (6×6×6 k-mesh for the optics) on 16 vCPUs (AMD EPYC).", "Together these used 17 vCPU-hours."]}}